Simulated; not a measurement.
{"formula": "Ni6Ge2B", "space_group": "P-62m", "property": "plasma frequency and Fermi velocity", "method": {"name": "r²SCAN", "program": "The DFT code and BoltzTraP2 26.3.1", "known_error": "In our tests on 28 metals, its plasma frequencies missed the measured ones by 13% in the median and were mostly too high, most of all in the magnets Fe and FeSn, at 1.7 and 2.6 times the measured."}, "notes": ["BoltzTraP2 interpolated the bands from 192 irreducible k-points. The sums over the Fermi surface are at 300 K, without spin–orbit coupling. The plasma frequency is Drude's, unscreened. All electrons are taken to have one mean free path λ, which isn't calculated. Correlations that make electrons heavier are left out."], "structure": {"cell": {"a": 6.13, "c": 2.942}, "sites": [["Ni", "3f", 0.2374, 0, 0], ["Ni", "3g", 0.6188, 0, 0.5], ["Ge", "2c", "1/3", "2/3", 0], ["B", "1b", 0, 0, 0.5]], "relaxed_in": "r²SCAN", "starting_structure": "a calculated one from the Materials Project"}, "values": {"plasma_frequency_eV": 4.14, "rms_fermi_velocity_1e5_m_per_s": 3.79, "resistivity_times_mean_free_path_1e-16_ohm_m2": 11.2, "lowest_plasma_frequency_eV": 3.73, "highest_plasma_frequency_eV": 4.84, "resistivity_times_mean_free_path_along_best_axis_1e-16_ohm_m2": 8.26, "resistivity_times_mean_free_path_along_worst_axis_1e-16_ohm_m2": 13.7}, "ground_state": {"method": "r²SCAN", "program": "dft", "energy_above_hull_meV_per_atom": 0, "magnetic_order": "none"}, "notes_on_the_results": {"notes": ["The plasma frequency is 3.73 eV in the ab plane and 4.84 along c, with a root mean square of 4.14. On their own k-mesh, these sums have 0.48 states per eV and atom at the Fermi level.", "The resistivity times λ is 13.7 × 10⁻¹⁶ Ω m² in the ab plane and 8.26 along c, with a harmonic mean of 11.2."]}, "run_times": {"this_property": ["r²SCAN single point with band energies, 2 runs (9 atoms, 637 k-points): 23 s (bands at 90 k-points) and 31 s (bands at 192 k-points) on 4 vCPUs (AMD EPYC).", "r²SCAN single point with band energies (9 atoms, 637 k-points, bands at 320 k-points): 14 s on 16 vCPUs (AMD EPYC).", "BoltzTraP2, band interpolation and Boltzmann transport, 2 runs (9 atoms, 7 bands): 4 s (90 irreducible k-points) and 4 s (192 irreducible k-points) on 4 vCPUs (Intel Xeon).", "Together these used 7.9 vCPU-minutes."]}}